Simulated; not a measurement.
{"formula": "AlP", "space_group": "F-43m", "property": "a dopant's or impurity's charge states, levels and formation energy", "of": {"defect": "Cl on P's site"}, "series": ["Guests on P's site in AlP (F-43m)", "Cl on P's site in different crystals"], "results": {"r²SCAN": {"method": {"name": "r²SCAN supercell at one k-point, searched from several starting structures in PBEsol, corrected for its size, and set against HSE06's band edges, with the energies of the states that are stable or nearly so from a larger supercell of 128 atoms", "program": "VASP 6.6.1 for the supercells and the alignment of the band edges, and our DFT code for the host's permittivities, gap in HSE06 and competing phases, with our own scripts for the search, the relaxations and the size correction", "known_error": "As it's run here, against 16 measured levels of s and p elements on a site (12 in Si or Ge), this method was 0.09 eV off on average, or 7% of the gap (34% at worst), where guessing mid-gap is 31% off. That passed our mark. It gave no value for 2 more. The tests of the method as it's run here weren't blind: the calculation, and our rules for which values count, were refined after results on those cases had been seen, though nothing was fitted to them. Formation energies were checked only for 8 interstitial 3d metals in Si, and were 0.43 eV (16%) from measured ones on average, and mostly too low.", "formation_energies": "They are VASP's, all lowered by 0.04 eV, which is our DFT code's difference from it on single points at a charge of +2, each with its own elements. That is because VASP's PAW files here are lighter."}, "values": {"host_band_gap_in_HSE06_eV": 2.28, "stable_charges": [2, 1, 0], "transition_levels": [{"charges": "+2/+1", "above_valence_band_eV": 1.81, "below_conduction_band_eV": 0.48}, {"charges": "+1/0", "above_valence_band_eV": 2.13, "below_conduction_band_eV": 0.15}], "formation_energy_with_fermi_level_at_valence_band_top_eV": {"+2": -0.78, "+1": 1.02, "0": 3.15, "-1": 5.96}, "formation_energy_with_fermi_level_in_mid_gap_eV": 1.5, "growth_for_these_energies": {"favours_the_defect": "most", "chemical_potentials_from_elements_at_0_K_eV": {"Cl": -2.37, "P": -1.49}, "in_equilibrium_with": ["elemental Al", "solid AlCl₃ from the Materials Project"]}, "unpaired_electrons": {"+2": 0, "+1": 1, "0": 0}, "capture_of_a_carrier": {"charge_before": 1, "captures": "hole", "zero_phonon_line_eV": 1.81, "relaxation_energy_eV": 0.07, "mean_phonon_energy_meV": null, "huang_rhys_factor": null, "classical_barrier_to_nonradiative_capture_eV": null, "emission_peak_if_radiative_eV": 1.74, "emission_width_at_300_K_eV": 0.14}}, "bader_charges": {"method": "Bader's partition of r²SCAN's density in our DFT code, on VASP's structures and spins, in units of e. They are usually much smaller than formal charges.", "by_the_cell's_charge": {"+2": {"guest": -0.93, "atom_that_it_replaces": -2.21, "nearest_neighbours": [{"element": "Al", "count": 4, "mean_charge": 2.2, "in_the_perfect_crystal": 2.21}]}, "+1": {"guest": -0.97, "atom_that_it_replaces": -2.21, "nearest_neighbours": [{"element": "Al", "count": 4, "mean_charge": 2.16, "in_the_perfect_crystal": 2.21}]}, "0": {"guest": -0.94, "atom_that_it_replaces": -2.21, "nearest_neighbours": [{"element": "Al", "count": 3, "mean_charge": 2.2, "in_the_perfect_crystal": 2.21}]}}}, "second_code": {"method": "Our DFT code repeated the stable states in r²SCAN as single points on VASP's structures and spins, with its own PAW files and its own energies of the elements. It then searched each for a lower electronic state, with the spin free and the atoms held. The structures, the band edges, any change in a larger supercell and any hydrogen-like estimate are taken from the first calculation, so those aren't checked.", "levels_above_valence_band": {"(+2/+1)": {"VASP_eV": 1.81, "dft_eV": 1.81, "difference_as_percent_of_the_gap": 0.1}, "(+1/0)": {"VASP_eV": 2.13, "dft_eV": 2.13, "difference_as_percent_of_the_gap": 0.2}}, "formation_energy_from_the_elements_in_mid_gap": {"VASP_eV": 0.66, "dft_eV": 0.62, "difference_as_percent": -5.8}, "search_by_charge": {"+2": "It found no state more than 0.05 eV lower.", "+1": "It found no state more than 0.05 eV lower.", "0": "It found no state more than 0.05 eV lower."}}}, "HSE06": {"method": {"name": "HSE06 supercell at one k-point, with the atoms relaxed from where r²SCAN left them after a search in PBEsol, and corrected for its size, with r²SCAN's changes of energy in a larger supercell of 128 atoms", "program": "Our DFT code, after the semilocal runs in VASP 6.6.1, with our own scripts for the search, the relaxations and the size correction", "known_error": "As it's run here, against 18 measured levels of s and p elements on a site (13 in Si or Ge), this method was 0.08 eV off on average, or 9% of the gap (36% at worst), and mostly too high, where guessing mid-gap is 32% off. That passed our mark. The tests of the method as it's run here weren't blind: the calculation, and our rules for which values count, were refined after results on those cases had been seen, though nothing was fitted to them."}, "values": {"host_band_gap_eV": 2.28, "stable_charges": [2, 1, 0], "transition_levels": [{"charges": "+2/+1", "above_valence_band_eV": 1.79, "below_conduction_band_eV": 0.49, "doubt": "One of its states may have a widely spread carrier, so it is less sure"}, {"charges": "+1/0", "above_valence_band_eV": 2.14, "below_conduction_band_eV": 0.14, "doubt": "One of its states may have a widely spread carrier, so it is less sure"}]}}, "DD-RSH-CAM": {"method": {"name": "DD-RSH-CAM supercell at one k-point, with the atoms relaxed from where r²SCAN left them after a search in PBEsol, and corrected for its size, with r²SCAN's changes of energy in a larger supercell of 128 atoms", "program": "Our DFT code, after the semilocal runs in VASP 6.6.1, with our own scripts for the search, the relaxations and the size correction", "known_error": "As it's run here, against 16 measured levels of s and p elements on a site (13 in Si or Ge), this method was 0.10 eV off on average, or 10% of the gap (42% at worst), and mostly too high, where guessing mid-gap is 31% off. That passed our mark. It gave no value for 2 more. The tests of the method as it's run here weren't blind: the calculation, and our rules for which values count, were refined after results on those cases had been seen, though nothing was fitted to them."}, "values": {"stable_charges": null, "transition_levels": null}}}, "agreement": "The functionals r²SCAN and HSE06 agree that this defect can turn positive (a donor level), and that it is stable at a charge of +2, +1 and 0. A level counts here however deep it is, and needn't dope the crystal. The defect has no settled list of charges in DD-RSH-CAM. Of the levels that can be compared, (+1/0) differs most: r²SCAN and HSE06 put it 93% and 94% of the way up their gaps, and differ by 1% of the gap. Levels that aren't settled in DD-RSH-CAM are left out of this comparison, and may differ more. These results aren't independent: the hybrids start from r²SCAN's structures and spins, or from each other's, and try no other charge, and r²SCAN takes HSE06's band edges.", "formation_energy_from_the_elements_in_mid_gap": {"about": "The guest comes from its element at 0 K, and any atom that it replaces returns to its own, so no compound limits their chemical potentials. The Fermi level is in the middle of HSE06's gap, and each method has its own lowest charge there. The elements have r²SCAN's structures and magnetic orders in each method, but for weak moments and moves worth under 0.05 eV, and any change that r²SCAN found in a larger supercell is added in each. Unless it's noted otherwise, the r²SCAN and rev-vdW-DF2 values are VASP's, shifted by our DFT code's difference from it on single points in r²SCAN. The HSE06 value comes from the same code and supercells as its levels, with no dispersion forces. The rev-vdW-DF2 value comes from single points in VASP on r²SCAN's structures and spins, at each charge within 0.5 eV of the lowest in r²SCAN. HSE06's and rev-vdW-DF2's formation energies haven't been checked against measurements.", "r²SCAN": {"program": "VASP, shifted towards our DFT code", "charge": 2, "energy_eV": 0.62}, "HSE06": {"program": "our DFT code", "charge": 2, "energy_eV": 0.81, "by_charge_with_fermi_level_at_valence_band_top_eV": {"+2": -1.48, "+1": 0.31, "0": 2.45}}, "rev-vdW-DF2": {"program": "VASP, shifted towards our DFT code", "charge": 2, "energy_eV": 0.52}, "agreement": {"on_the_sign": "they agree", "spread_eV": 0.29, "spread_as_percent_of_the_mean_size": 45}}, "explaining_quantities": {"about": "These are for the first supercell, and the charges that came out stable, except those whose energy is only an estimate. Each functional relaxes from the last one's structure, and stops once it's predicted to gain under 8 meV more (16 in r²SCAN, after its first step), so distances may be a few hundredths of an Å off its own minimum, or still the last one's. One k-point can split bonds that should be equal, by as much as 6% for a soft centre in a narrow gap, and so a splitting of that size doesn't show a real distortion. A guest's move off its site may be false too. Orbitals are Kohn–Sham ones at the supercell's one k-point, which misses the band edges, and count from that functional's own valence-band top with no correction for the cell's charge, so they aren't transition levels. The nearest atoms needn't all be bonded.", "host_band_edges_on_r²SCAN's_structure_with_the_mean_potentials_aligned": {"r²SCAN": {"valence_band_top_eV": 0.0, "conduction_band_bottom_eV": 1.93}, "HSE06": {"valence_band_top_eV": -0.3, "conduction_band_bottom_eV": 1.98}}, "host_static_permittivity_in_r²SCAN_principal_values": [9.5, 9.5, 9.5], "r²SCAN": {"moments_and_shares": "within VASP's atomic spheres", "nearest_atoms_of_the_replaced_atom_Å": {"Al": [2.37, 2.37, 2.37, 2.37]}, "by_charge": {"+2": {"no_atom_moved_in_this_functional": true, "nearest_atoms_Å": {"Al": [2.58, 2.61, 2.68, 2.71]}, "guest_off_its_site_Å": 0.05, "largest_move_of_a_host_atom_Å": 0.3, "the_cell's_moment_μB": 0, "highest_filled_orbital": {"eV": -0.21, "percent_on_the_guest": 0}, "lowest_empty_orbital": {"eV": 2.08, "percent_on_the_guest": 12}}, "+1": {"no_atom_moved_in_this_functional": true, "nearest_atoms_Å": {"Al": [2.58, 2.59, 2.7, 2.7]}, "guest_off_its_site_Å": 0.08, "largest_move_of_a_host_atom_Å": 0.28, "the_cell's_moment_μB": 1, "moment_on_the_guest_μB": 0.02, "highest_filled_orbital": {"eV": 2.0, "percent_on_the_guest": 12}, "lowest_empty_orbital": {"eV": 2.23, "percent_on_the_guest": 9}}, "0": {"nearest_atoms_Å": {"Al": [2.48, 2.55, 2.55, 3.66]}, "guest_off_its_site_Å": 0.18, "largest_move_of_a_host_atom_Å": 1.12, "the_cell's_moment_μB": 0, "highest_filled_orbital": {"eV": 1.73, "percent_on_the_guest": 2}, "lowest_empty_orbital": {"eV": 2.37, "percent_on_the_guest": 8}}}}, "HSE06": {"moments_and_shares": "Hirshfeld's and Voronoi's, in our DFT code", "nearest_atoms_of_the_replaced_atom_Å": {"Al": [2.37, 2.37, 2.37, 2.37]}, "by_charge": {"+2": {"no_atom_moved_in_this_functional": true, "nearest_atoms_Å": {"Al": [2.58, 2.61, 2.68, 2.71]}, "guest_off_its_site_Å": 0.05, "largest_move_of_a_host_atom_Å": 0.3, "the_cell's_moment_μB": 0, "highest_filled_orbital": {"eV": -0.26, "percent_on_the_guest": 0}, "lowest_empty_orbital": {"eV": 2.48, "percent_on_the_guest": 6}}, "+1": {"no_atom_moved_in_this_functional": true, "nearest_atoms_Å": {"Al": [2.58, 2.59, 2.7, 2.7]}, "guest_off_its_site_Å": 0.08, "largest_move_of_a_host_atom_Å": 0.28, "the_cell's_moment_μB": 1, "moment_on_the_guest_μB": 0.06, "highest_filled_orbital": {"eV": 2.19, "percent_on_the_guest": 6}, "lowest_empty_orbital": {"eV": 2.63, "percent_on_the_guest": 5}}, "0": {"nearest_atoms_Å": {"Al": [2.48, 2.54, 2.54, 3.68]}, "guest_off_its_site_Å": 0.18, "largest_move_of_a_host_atom_Å": 1.13, "the_cell's_moment_μB": 0, "highest_filled_orbital": {"eV": 1.89, "percent_on_the_guest": 1}, "lowest_empty_orbital": {"eV": 2.75, "percent_on_the_guest": 4}}}}, "DD-RSH-CAM": {"moments_and_shares": "Hirshfeld's and Voronoi's, in our DFT code", "nearest_atoms_of_the_replaced_atom_Å": {"Al": [2.37, 2.37, 2.37, 2.37]}, "by_charge": {"+2": {"is_settled": false, "no_atom_moved_in_this_functional": true, "nearest_atoms_Å": {"Al": [2.58, 2.61, 2.68, 2.71]}, "guest_off_its_site_Å": 0.05, "largest_move_of_a_host_atom_Å": 0.3, "the_cell's_moment_μB": 0, "highest_filled_orbital": {"eV": -0.26, "percent_on_the_guest": 0}, "lowest_empty_orbital": {"eV": 2.69, "percent_on_the_guest": 6}}, "+1": {"is_settled": false, "no_atom_moved_in_this_functional": true, "nearest_atoms_Å": {"Al": [2.58, 2.59, 2.7, 2.7]}, "guest_off_its_site_Å": 0.08, "largest_move_of_a_host_atom_Å": 0.28, "the_cell's_moment_μB": 1, "moment_on_the_guest_μB": 0.06, "highest_filled_orbital": {"eV": 2.15, "percent_on_the_guest": 6}, "lowest_empty_orbital": {"eV": 2.83, "percent_on_the_guest": 5}}, "0": {"is_settled": false, "nearest_atoms_Å": {"Al": [2.48, 2.54, 2.54, 3.67]}, "guest_off_its_site_Å": 0.18, "largest_move_of_a_host_atom_Å": 1.12, "the_cell's_moment_μB": 0, "highest_filled_orbital": {"eV": 1.87, "percent_on_the_guest": 1}, "lowest_empty_orbital": {"eV": 2.97, "percent_on_the_guest": 4}}}}}, "structure": {"host": {"relaxed_in": "r²SCAN", "relaxed_by": "our DFT code", "cell": {"a": 5.478}, "sites": [["Al", "4a", 0, 0, 0], ["P", "4c", 0.25, 0.25, 0.25]], "starting_structure": "a measured one from the Crystallography Open Database"}, "defect_in_r²SCAN": {"supercell_vectors_Å": [[-8.218, 0.0, 8.218], [0.0, 8.218, 8.218], [-8.218, 8.218, 0.0]], "the_16_nearest_atoms_from_the_guest_by_charge_Å": {"+2": [["Al", -1.51, -1.46, -1.5], ["Al", 1.52, -1.47, 1.53], ["Al", 1.53, 1.59, -1.53], ["Al", -1.54, 1.6, 1.55], ["P", 0.03, -2.69, -2.73], ["P", -2.74, -2.69, 0.04], ["P", 2.74, -2.7, -0.02], ["P", -0.03, -2.7, 2.75], ["P", 2.75, 0.02, -2.74], ["P", -2.75, 0.09, -2.74], ["P", 2.75, 0.08, 2.76], ["P", -2.75, 0.02, 2.76], ["P", -0.04, 2.8, -2.75], ["P", 2.75, 2.8, 0.04], ["P", -2.76, 2.8, -0.03], ["P", 0.03, 2.8, 2.76]], "+1": [["Al", -1.52, -1.44, -1.52], ["Al", 1.52, -1.45, 1.52], ["Al", -1.54, 1.61, 1.53], ["Al", 1.53, 1.61, -1.53], ["P", -2.75, -2.67, 0.02], ["P", 2.75, -2.67, -0.02], ["P", 0.02, -2.67, -2.75], ["P", -0.02, -2.67, 2.75], ["P", 2.74, 0.06, -2.75], ["P", -2.75, 0.06, 2.74], ["P", 2.75, 0.11, 2.75], ["P", -2.75, 0.11, -2.76], ["P", 0.03, 2.83, 2.75], ["P", 2.75, 2.83, 0.03], ["P", -0.04, 2.83, -2.75], ["P", -2.75, 2.84, -0.04]], "0": [["Al", 1.38, -1.52, 1.39], ["Al", -1.59, 1.44, 1.38], ["Al", 1.38, 1.44, -1.59], ["Al", -2.13, -2.08, -2.13], ["P", 2.64, 2.69, -0.1], ["P", -0.1, 2.69, 2.64], ["P", 2.67, -0.08, 2.67], ["P", 2.61, -2.8, -0.13], ["P", -0.13, -2.8, 2.61], ["P", 2.61, -0.08, -2.86], ["P", -2.85, -0.07, 2.61], ["P", -2.86, 2.67, -0.14], ["P", -0.14, 2.67, -2.86], ["P", -2.9, -2.82, -0.06], ["P", -0.06, -2.82, -2.9], ["P", -2.87, 0.01, -2.87]]}}}, "notes": {"on all the methods": ["Charges from +2 to −2 were calculated, in a supercell of 54 atoms whose images lie 11.6 Å apart. There, at one mean-value k-point, away from Γ, VASP relaxed 42 defect structures with PBEsol, and then, with r²SCAN, the best at each charge that the defect held. A relaxation stops, often at its first step in the second functional, once it is predicted to gain under 4 meV more in the first or 8 meV in the second (16 after its first step), and that gain is counted. One that runs out of steps may have up to 50 meV left. The size correction (after Kumagai and Oba) uses a static permittivity of 9.5. Of the structures in PBEsol, 20 began from random distortions, at charges of +2, +1 and 0. Where PBEsol left other forms near the best there, the lowest few were relaxed in r²SCAN too. Last, four in PBEsol began from the best structure of a nearby charge. That stage found no clearly lower state that is counted.", "Every value leaves out spin–orbit coupling, which in r²SCAN narrows the host's gap by 0.02 eV (1%).", "The host was relaxed with its symmetry kept. On a coarser k-mesh that both codes took, VASP's gap with the supercell's PAW files differs from our DFT code's in HSE06 by +0.004 eV (+0.2%), and in DD-RSH-CAM by +0.014 eV (+0.6%).", "DD-RSH-CAM's share of exact exchange comes from the electronic permittivity in r²SCAN, and wasn't made self-consistent. Fitted to the screening in the random-phase approximation on r²SCAN's bands, its inverse range is 1.23 Å⁻¹.", "The search can still miss a lower structure. In 91 settled defects of a random sample, twelve further random starting structures at each charge that they held lowered the least energy at some Fermi level by over 0.1 eV in 11, in r²SCAN's first supercell. The median of those falls was 0.4 eV (17% of the gap), and the largest 1.9 eV. Counting unstable charges too, 27 of 424 states fell by over 0.1 eV. This record's values include no such further random structures.", "To scale any error here, 0.1 eV is 4.4% of this crystal's gap in HSE06. The tests and other runs of ours that the methods' notes cite mostly used earlier builds of the programs."], "on r²SCAN": ["Aligned by the mean electrostatic potential, HSE06's valence-band top lies 0.30 eV below r²SCAN's, and its conduction-band bottom 0.05 eV above r²SCAN's, whose gap is 1.93 eV with the supercell's settings. Unless it is said below, a deep level stays put while those edges move, so its depth changes by that edge's shift.", "With r²SCAN, VASP also relaxed the states that are stable or nearly so in a larger supercell, of 128 atoms whose images lie 15.5 Å apart, and corrected them likewise. That changed their energies by +0.01 eV at +2, −0.05 eV at +1 and −0.03 eV at 0. The results include those changes, while the structures and the relaxation that follows a capture are the first cell's. Any other charge takes the change of the nearest one that was repeated. Counting from the valence-band top, the first cell alone gave (+2/+1) at 1.87 eV; (+1/0) at 2.11 eV.", "At a charge of +2, it has 4 Al at 2.58 to 2.71 Å, where P had 4 Al at 2.37 Å. At a charge of +1, with one unpaired electron and 51% of the atoms' spin on four Al, it has 4 Al at 2.58 to 2.70 Å, where P had 4 Al at 2.37 Å. At a charge of 0, it has 3 Al at 2.48 to 2.55 Å, where P had 4 Al at 2.37 Å (of which 1 Al is now 3.66 Å away), and one Al atom has moved 1.1 Å away from the defect's site.", "At a charge of +1 the defect can capture a hole from the valence-band top, which frees 1.81 eV. The atoms then move, by 0.4 amu^½ Å in mass-weighted distance, and give 0.07 eV to phonons, so the emission peaks at 1.74 eV. Of that relaxation, 0.05 eV is the correction for the cell's size, mostly for the ions' polarisation beyond it. The motion and its forces are only those within the cell. They relax too little within the cell for the phonons' energy to be told from noise, but by a classical estimate the band is 0.14 eV wide at half its height at 300 K. As it came, that energy is 46 meV, for a Huang–Rhys factor of 1.5, which is only for information. The two states' parabolas cross 11.0 eV up, which is the classical barrier to capture without light. Any error in HSE06's gap passes into these energies. With so little relaxation the barrier can't be told from noise either. In our tests of an earlier version of this method in GaN, emission peaks were 0.15 to 0.9 eV too low, or 4 to 26% of its gap.", "With the Fermi level at the valence-band top, the formation energy is 9.14 eV at a charge of −2. By these runs that charge is never stable, and in a larger cell the defect may not keep it.", "Cl₂ is taken as no richer than at 1000 K and 1 bar, and all else is at 0 K. With the Fermi level less than 0.39 eV above the valence-band top its energy is below zero, so it would form until it had pushed the Fermi level back.", "At a charge of −1, where it isn't stable, the last carriers may be the band's own, which only so small a cell holds near the defect.", "The chemical potentials rest on energies at 0 K in r²SCAN, by our DFT code, of the elements, the host and any competing phases, each relaxed within its symmetry and searched for lower magnetic states in small cells. Those phases were picked from lists of known and predicted crystals by earlier calculations and learned potentials' estimates, so one may have been missed. Unmeasured cells that seem to be only the host with a little of the guest weren't counted.", "Only the nearest neighbours are listed, so longer bonds may be left out."], "on HSE06": ["Our DFT code then relaxed the perfect cell and six of the defect's structures in HSE06, on the same lattice. The perfect cell's atoms hardly moved. The valence-band top is the perfect cell's highest level, moved by HSE06's step from its k-point to the true top, and the gap of 2.3 eV is HSE06's by our DFT code.", "At each structure's end our DFT code searched for a lower electronic state, with the net spin free. The atoms were held in that search, so it can miss a state that is lower only once they have moved. For the states that count it found none more than 0.03 eV lower.", "With r²SCAN, VASP also relaxed the states that are stable or nearly so in a larger supercell, of 128 atoms whose images lie 15.5 Å apart, and corrected them likewise. That changed their energies by +0.01 eV at +2, −0.05 eV at +1 and −0.03 eV at 0. HSE06 wasn't run in that cell, and its energies at those charges are given the same changes. Any other charge takes the change of the nearest one that was repeated.", "As the Fermi level rises through the gap, the defect's charge goes from +2 to +1, then 0. (+2/+1) lies 1.79 eV above the valence-band top and 0.49 eV below the conduction-band bottom. (+1/0) lies 2.14 eV above the valence-band top and 0.14 eV below the conduction-band bottom. No negative state was found to be stable in the gap (though the crossing (0/−1) lies only 0.46 eV inside the conduction band).", "Counting from the valence-band top, the study from r²SCAN's energies, in the same gap, has (+2/+1) at 1.81 eV; (+1/0) at 2.13 eV.", "At a charge of +2, it has 4 Al at 2.58 to 2.71 Å, where P had 4 Al at 2.37 Å. At a charge of +1, with one unpaired electron and 37% of the atoms' spin on four Al and one Cl, it has 4 Al at 2.58 to 2.70 Å, where P had 4 Al at 2.37 Å. At a charge of 0, it has 3 Al at 2.48 to 2.54 Å, where P had 4 Al at 2.37 Å (of which 1 Al is now 3.68 Å away), and one Al atom has moved 1.1 Å away from the defect's site.", "The defect's own relaxation in HSE06 gained 0.00 eV at +2, 0.00 eV at +1, 0.01 eV at 0, 0.00 eV at −1 and 0.00 eV at −2. At a charge of +1 a carrier has a wide orbital, which in so small a cell gains up to 0.12 eV too much by exchange with itself, so it may be bound that much less.", "The following capture's numbers are only for information, and aren't settled, since a carrier has a wide orbital, which so small a cell confines. At a charge of +1 the defect can capture a hole from the valence-band top, which frees 1.79 eV. The atoms then move, by 0.4 amu^½ Å in mass-weighted distance, and give 0.07 eV to phonons, so the emission peaks at 1.72 eV. Of that relaxation, 0.05 eV is the correction for the cell's size, mostly for the ions' polarisation beyond it. The motion and its forces are only those within the cell. They relax too little within the cell for the phonons' energy to be told from noise, but by a classical estimate the band is 0.14 eV wide at half its height at 300 K. As it came, that energy is 46 meV, for a Huang–Rhys factor of 1.5, which is only for information. The two states' parabolas cross 11.1 eV up, which is the classical barrier to capture without light. Any error in HSE06's gap passes into these energies.", "Only the nearest neighbours are listed, so longer bonds may be left out."], "on DD-RSH-CAM": ["Our DFT code then relaxed the perfect cell and six of the defect's structures in DD-RSH-CAM, on the same lattice. The perfect cell's atoms hardly moved. The valence-band top is the perfect cell's highest level, moved by DD-RSH-CAM's step from its k-point to the true top, and the gap of 2.5 eV is DD-RSH-CAM's by our DFT code. DD-RSH-CAM's share of exact exchange falls from 100% at short range to 14% at long range, which is the inverse of the crystal's electronic permittivity, and is half way between at 0.4 Å.", "At each structure's end our DFT code searched for a lower electronic state, with the net spin free. The atoms were held in that search, so it can miss a state that is lower only once they have moved. For the states that count it found none more than 0.03 eV lower.", "With r²SCAN, VASP also relaxed the states that are stable or nearly so in a larger supercell, of 128 atoms whose images lie 15.5 Å apart, and corrected them likewise. That changed their energies by +0.01 eV at +2, −0.05 eV at +1 and −0.03 eV at 0. DD-RSH-CAM wasn't run in that cell, and its energies at those charges are given the same changes. Any other charge takes the change of the nearest one that was repeated.", "Its levels in DD-RSH-CAM aren't settled, since at a charge of +1 a carrier has a wide orbital, which in so small a cell gains up to 0.2 eV too much by exchange with itself.", "Counting from the valence-band top, the study from r²SCAN's energies, in HSE06's gap of 2.3 eV, has (+2/+1) at 1.81 eV; (+1/0) at 2.13 eV. That puts (+2/+1) 0.48 eV and (+1/0) 0.15 eV below HSE06's conduction-band bottom.", "These further numbers aren't settled. By DD-RSH-CAM's own states, at +2, +1, 0, −1 and −2, (+2/+1) lies 0.61 eV below the conduction-band bottom, and (+1/0) lies 0.24 eV below the conduction-band bottom. The energy of so spread an electron depends on the cell. At its one k-point, the perfect crystal's lowest empty level lies 0.61 eV above the conduction-band bottom, and the electron gains up to 0.24 eV by exchange with itself."]}, "run_times": ["HSE06 single point, with a search for lower states, in our DFT code, 2 runs (54 atoms): 95 to 108 s each on 8 vCPUs (AMD EPYC, Intel Xeon).", "HSE06 relaxation, with a search for lower states, in our DFT code, 7 runs (54 atoms): 38 to 597 s each on 8 vCPUs (AMD EPYC, Intel Xeon).", "HSE06 band edges of the host in our DFT code (2 atoms): 19 s on 16 vCPUs (Intel Xeon).", "DD-RSH-CAM single point, with a search for lower states, in our DFT code (54 atoms): 143 s on 8 vCPUs (AMD EPYC).", "DD-RSH-CAM relaxation, with a search for lower states, in our DFT code, 7 runs (54 atoms): 147 to 870 s each on 8 vCPUs (AMD EPYC, Intel Xeon).", "DD-RSH-CAM band edges of the host in our DFT code (2 atoms): 33 s on 16 vCPUs (Intel Xeon).", "HSE06 single point of a reference in our DFT code, 2 runs (2 to 4 atoms): 5 to 16 s each on 8 vCPUs (AMD EPYC).", "r²SCAN single point, with a search for lower states, in our DFT code, 4 runs (54 atoms): 27 to 57 s each on 8 vCPUs (AMD EPYC, Intel Xeon).", "r²SCAN single point of a reference in our DFT code, 2 runs (2 to 4 atoms): 3 to 4 s each on 8 vCPUs (AMD EPYC)."]}